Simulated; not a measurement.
{"material": "amorphous Hf₅₉La₃₆Mg₅ oxide", "family": "amorphous high-κ oxides", "design": {"base": "Hf", "second": "Mg", "second_percent": 5, "third": "La", "third_percent": 36, "fourth": null, "fourth_percent": 0, "nitrogen": 0}, "nominal_atomic_percent": {"Hf": 21.3, "La": 13.0, "Mg": 1.81, "O": 63.9}, "method": "One cell of this glass, which learned potentials quenched from the melt and DFT then relaxed. One cell's values scatter about the glass's. Springs kept the hot anions from pairing. So fast a quench leaves more disorder than a real glass has, and the composition may really crystallise or unmix. VASP then calculated the cells in r²SCAN+rVV10 at one k-point, without spin. A cell counts as relaxed if no force is over 0.15 eV/Å. A learned potential proposes how the ions follow a strain or a field, and directions in which it slides are pinned. That can leave one cell's modulus a fifth too high. The moduli are Voigt's averages, an upper bound. Neighbours are counted within 1.32 times the cation's usual distance to its three nearest anions, and their means are over the cations. The mean bond length averages each kind of bond's median. The formation energy is from the elements' crystals and molecules, whose runs had their own cutoff and k-meshes, with no correction. The electrons' responses are plain r²SCAN's. The spectrum is of independent electrons on a finer mesh, with the empty bands raised by HSE06's shift. Tauc's line is fitted where α is 30,000 to 200,000 per cm, and no gap is given where it ends well below the cells' lowest transitions. The index is at 633 nm, from ε∞ in a finite field, with that spectrum's dispersion.", "check_against_measurements": {"summary": "Against measurements on dense films and bulk glasses of oxides and oxynitrides, this method's mean error, and its root-mean-square error in a change, were: density 1% low and 5% (45 cases); Young's modulus 18% low and 21% (29 cases); index 1% high and 3% (34 cases); dielectric constant κ 3% low and 37% (76 cases); Tauc gap 13% low and 23% (31 cases, and 1 with no value). Over amorphous materials of all sorts, they were 1% high and 2% for 50 bond lengths, and 1% high and 13% for 53 coordination numbers. No formation energy or thermal conductivity was compared.", "properties": {"density": {"bar": "met", "least_change_taken_as_resolved": "12%"}, "Young's modulus": {"bar": "missed, with an error in a change of 21% (23% among films), against a bar of 11% and 64% for predicting no change", "least_change_taken_as_resolved": "26%"}, "refractive index": {"bar": "missed, with an error in a change of 4.1% among films, against a bar of 3.5% and 19% for predicting no change", "least_change_taken_as_resolved": "7%"}, "dielectric constant κ": {"bar": "missed, with an error in a change of 37% (45% among films), against a bar of 15% and 90% for predicting no change", "least_change_taken_as_resolved": "57%"}, "Tauc gap": {"bar": "missed, with an error in a change of 23%, against a bar of 9% and 39% for predicting no change", "least_change_taken_as_resolved": "26%"}, "mean bond length": {"bar": "missed, with an error in a change of 2.7% among films, against a bar of 2% and 22% for predicting no change", "least_change_taken_as_resolved": "4%"}, "mean coordination number": {"bar": "missed, with an error in a change of 13% (15% among films), against a bar of 10% and 69% for predicting no change", "least_change_taken_as_resolved": "17%"}}}, "known_limit": "In the comparison with measurements, five of nine films with much La or Zr had a calculated κ of 1.6 to 1.8 times the measured one, though two of LaLuO₃ had a third too little. So a rise in κ that comes from adding either may not be real.", "atoms_in_the_cell": {"Hf": 21, "La": 14, "Mg": 2, "O": 65}, "density_g_per_cm3": 7.935, "youngs_modulus_gpa": 123.559, "mean_coordination": 6.378, "mean_bond_length_angstrom": 2.252, "formation_energy_ev_per_atom": -3.718, "bulk_modulus_gpa": 115.078, "shear_modulus_gpa": 46.766, "failures": [], "structure_from_the_learned_potential": {"cubic_cell_side_angstrom": 11.273, "positions_angstrom": {"Hf": [[7.365, 7.654, 3.977], [6.245, 2.018, 6.099], [4.597, 2.309, 9.187], [7.436, 8.551, 9.464], [6.058, 11.15, 10.541], [1.208, 0.242, 1.283], [8.148, 0.12, 4.155], [3.254, 9.955, 10.234], [10.925, 4.879, 8.484], [0.132, 9.133, 10.009], [7.277, 9.541, 1.573], [2.549, 4.2, 10.486], [1.355, 3.252, 3.573], [10.017, 5.337, 3.646], [5.409, 9.415, 6.924], [8.794, 0.021, 8.058], [3.38, 0.957, 5.612], [6.943, 4.221, 3.751], [0.141, 11.23, 5.085], [2.089, 8.93, 6.59], [11.026, 3.367, 0.41]], "La": [[5.666, 6.029, 0.923], [9.966, 8.14, 6.765], [2.64, 4.16, 6.772], [3.64, 6.805, 8.726], [9.7, 2.94, 6.031], [4.602, 1.918, 1.873], [4.166, 9.661, 2.93], [0.998, 1.206, 8.438], [1.664, 6.923, 0.984], [10.754, 8.883, 2.962], [3.818, 6.527, 4.664], [6.905, 5.885, 7.064], [9.068, 6.329, 0.477], [7.972, 3.299, 9.952]], "Mg": [[9.508, 2.223, 2.495], [9.456, 0.17, 0.262]], "O": [[7.133, 3.82, 5.795], [3.582, 5.941, 11.087], [7.348, 7.888, 0.091], [9.592, 10.055, 4.81], [7.94, 5.726, 2.639], [4.021, 8.985, 5.461], [9.255, 1.13, 9.555], [8.857, 3.663, 3.827], [5.754, 11.004, 1.311], [10.882, 6.562, 2.337], [10.98, 3.694, 2.441], [1.648, 5.312, 8.957], [8.58, 11.263, 2.151], [8.983, 3.112, 0.784], [6.857, 8.303, 5.916], [10.169, 4.695, 10.376], [4.405, 2.693, 5.569], [10.0, 1.266, 4.214], [1.01, 2.825, 10.163], [9.493, 9.584, 8.91], [9.141, 6.848, 4.783], [3.842, 0.514, 3.751], [3.592, 9.268, 8.092], [2.829, 7.739, 2.816], [10.991, 10.008, 0.675], [0.824, 10.863, 3.128], [5.563, 3.998, 2.322], [0.685, 8.943, 8.044], [8.422, 7.186, 8.497], [3.087, 1.949, 7.716], [1.878, 11.032, 6.351], [1.341, 4.686, 0.75], [6.224, 6.019, 4.533], [5.145, 0.142, 6.368], [0.373, 3.309, 7.448], [6.273, 2.459, 8.081], [5.859, 7.868, 8.352], [6.898, 9.859, 3.708], [7.95, 0.797, 6.286], [7.073, 5.255, 10.711], [6.853, 1.807, 4.031], [6.879, 10.391, 8.475], [4.263, 0.323, 9.581], [5.123, 9.294, 10.596], [2.395, 6.969, 6.517], [10.499, 0.463, 6.956], [1.354, 10.936, 10.179], [5.926, 7.985, 2.41], [10.868, 7.464, 10.846], [4.646, 5.719, 6.831], [1.448, 1.859, 5.026], [0.017, 4.402, 4.85], [2.981, 10.522, 0.953], [3.971, 4.198, 8.908], [3.738, 2.707, 11.06], [10.844, 6.247, 7.159], [0.599, 9.1, 5.204], [6.144, 1.85, 10.681], [9.026, 4.141, 7.922], [8.64, 8.328, 2.415], [2.713, 4.522, 4.162], [10.855, 1.385, 0.919], [2.077, 8.327, 10.343], [7.873, 10.33, 10.981], [2.052, 2.0, 2.07]]}}, "structure_relaxed_by_dft": {"cubic_cell_side_angstrom": 11.238, "positions_angstrom": {"Hf": [[7.361, 7.652, 3.988], [6.222, 2.022, 6.071], [4.578, 2.305, 9.147], [7.418, 8.519, 9.452], [6.032, 11.11, 10.509], [1.204, 0.241, 1.265], [8.119, 0.122, 4.141], [3.236, 9.92, 10.19], [10.861, 4.918, 8.45], [0.117, 9.097, 9.965], [7.251, 9.505, 1.575], [2.533, 4.176, 10.459], [1.348, 3.249, 3.547], [9.997, 5.316, 3.639], [5.404, 9.396, 6.92], [8.757, 0.038, 8.043], [3.367, 0.961, 5.603], [6.931, 4.203, 3.743], [0.149, 11.189, 5.056], [2.088, 8.886, 6.563], [10.989, 3.342, 0.412]], "La": [[5.629, 6.017, 0.941], [9.915, 8.155, 6.725], [2.575, 4.143, 6.727], [3.653, 6.765, 8.699], [9.672, 2.921, 6.015], [4.606, 1.916, 1.888], [4.14, 9.63, 2.92], [0.98, 1.185, 8.4], [1.66, 6.899, 0.953], [10.747, 8.825, 2.968], [3.834, 6.505, 4.645], [6.909, 5.853, 7.069], [9.031, 6.294, 0.481], [7.943, 3.3, 9.925]], "Mg": [[9.464, 2.209, 2.484], [9.424, 0.149, 0.274]], "O": [[7.135, 3.809, 5.774], [3.571, 5.916, 11.057], [7.322, 7.858, 0.115], [9.562, 10.015, 4.784], [7.941, 5.697, 2.637], [4.018, 8.951, 5.441], [9.254, 1.152, 9.528], [8.847, 3.64, 3.837], [5.731, 10.969, 1.306], [10.873, 6.523, 2.317], [10.934, 3.683, 2.437], [1.611, 5.304, 8.96], [8.535, 11.23, 2.138], [8.932, 3.141, 0.803], [6.899, 8.308, 5.932], [10.131, 4.668, 10.344], [4.388, 2.698, 5.545], [9.969, 1.254, 4.193], [1.028, 2.77, 10.16], [9.459, 9.572, 8.88], [9.146, 6.843, 4.763], [3.833, 0.522, 3.74], [3.584, 9.239, 8.068], [2.823, 7.699, 2.785], [10.96, 9.956, 0.675], [0.839, 10.828, 3.119], [5.526, 4.017, 2.328], [0.675, 8.945, 8.001], [8.43, 7.151, 8.517], [3.069, 1.932, 7.675], [1.874, 10.987, 6.325], [1.343, 4.651, 0.776], [6.229, 6.01, 4.533], [5.132, 0.147, 6.356], [0.354, 3.319, 7.454], [6.256, 2.478, 8.045], [5.85, 7.833, 8.333], [6.872, 9.823, 3.71], [7.917, 0.788, 6.255], [6.993, 5.254, 10.625], [6.816, 1.822, 3.99], [6.846, 10.361, 8.445], [4.244, 0.322, 9.546], [5.096, 9.248, 10.571], [2.392, 6.922, 6.49], [10.451, 0.46, 6.93], [1.335, 10.905, 10.153], [5.903, 7.957, 2.426], [10.809, 7.427, 10.785], [4.653, 5.697, 6.82], [1.441, 1.86, 5.01], [0.039, 4.385, 4.845], [2.972, 10.485, 0.947], [3.921, 4.18, 8.857], [3.756, 2.702, 11.025], [10.828, 6.265, 7.098], [0.601, 9.058, 5.177], [6.147, 1.835, 10.624], [8.976, 4.16, 7.886], [8.623, 8.305, 2.414], [2.719, 4.506, 4.122], [10.789, 1.373, 0.95], [2.056, 8.291, 10.283], [7.848, 10.281, 10.937], [2.036, 1.992, 2.043]]}}, "run_times": ["melt and quench on the learned potential PET-MAD-S 1.6 (with VASP's single points, to correct its pressure), 6 runs (97 to 103 atoms): 7,594 to 10,497 s each on 4 vCPUs (AMD EPYC).", "r²SCAN+rVV10 relaxation in VASP, 6 runs (97 to 103 atoms): 631 to 6,796 s each on 16 vCPUs (AMD EPYC, Intel Xeon).", "r²SCAN response to a field in VASP, 4 runs (97 to 103 atoms): 2,618 to 6,656 s each on 16 vCPUs (AMD EPYC).", "r²SCAN+rVV10 force constants in VASP, 4 runs (97 to 103 atoms): 955 to 2,442 s each on 16 vCPUs (AMD EPYC, Intel Xeon).", "r²SCAN+rVV10 elastic constants in VASP, 6 runs (97 to 103 atoms): 2,150 to 5,168 s each on 16 vCPUs (AMD EPYC).", "HSE06 levels in VASP, 4 runs (97 to 103 atoms): 310 to 640 s each on 16 vCPUs (AMD EPYC, Intel Xeon).", "r²SCAN optical spectrum in VASP, 4 runs (97 to 103 atoms): 792 to 1,689 s each on 16 vCPUs (AMD EPYC, Intel Xeon)."]}